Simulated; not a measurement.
{"material": "amorphous Al₈₅W₁₅ oxide", "nominal_atomic_percent": {"Al": 31.19, "O": 63.3, "W": 5.5}, "how_its_cells_were_made": "The learned potential PET-MAD-S 1.6 cooled 6 melts of about 103 atoms (starting temperature 3000 to 3600 K) at 66 to 79 K/ps, with its pressure corrected to DFT's, to 45% of their starting temperature, and then to 300 K in a few ps. VASP, in r²SCAN+rVV10 without spin, then relaxed each glass's atoms and volume at 0 K. Springs kept the hot anions from pairing. So fast a quench leaves more disorder than a real glass has, and the composition may really crystallise or unmix.", "cell": "Number 1 of 6. One cell's values scatter about the glass's.", "atoms_in_the_cell": {"Al": 32, "O": 66, "W": 6}, "structure": {"method": "A learned potential's quench, last relaxed in r²SCAN+rVV10 by our DFT code.", "cubic_cell_side_angstrom": 10.582, "positions_angstrom": {"Al": [[6.1, 0.7, 6.08], [5.56, 0.88, 9.01], [1.96, 8.37, 6.69], [6.08, 8.36, 10.11], [0.69, 0.08, 7.77], [2.43, 5.67, 4.11], [8.43, 4.52, 4.61], [9.82, 6.37, 2.21], [8.75, 2.06, 6.75], [6.85, 4.9, 6.73], [3.51, 1.67, 4.42], [1.17, 4.99, 1.1], [6.87, 7.84, 2.46], [2.42, 8.48, 3.99], [7.14, 0.05, 1.5], [0.13, 2.98, 9.2], [9.75, 9.49, 2.84], [2.75, 1.71, 9.54], [1.38, 0.62, 2.48], [10.17, 7.13, 4.8], [4.32, 2.11, 1.59], [3.07, 4.34, 9.92], [4.2, 9.87, 1.67], [9.6, 1.27, 1.11], [7.98, 6.42, 10.47], [0.07, 3.58, 2.94], [4.84, 9.27, 4.79], [0.54, 0.33, 5.05], [2.41, 7.22, 1.22], [8.51, 1.54, 3.9], [3.29, 9.27, 9.44], [5.12, 6.49, 8.63]], "O": [[5.34, 3.71, 1.33], [6.94, 4.31, 8.42], [6.22, 8.09, 4.25], [9.87, 6.35, 6.51], [6.94, 4.05, 3.69], [8.12, 3.75, 6.18], [3.9, 5.24, 8.54], [10.07, 4.66, 1.65], [1.36, 7.26, 5.12], [7.97, 8.25, 10.05], [7.93, 8.5, 7.56], [6.32, 9.94, 9.31], [10.41, 1.28, 6.55], [8.75, 8.21, 5.21], [8.08, 0.65, 7.88], [5.81, 8.79, 1.23], [3.38, 2.76, 0.21], [10.54, 10.37, 1.51], [1.08, 1.42, 9.03], [5.91, 6.24, 2.34], [9.68, 5.62, 3.98], [3.01, 0.7, 1.76], [7.6, 1.34, 5.4], [9.12, 2.99, 8.29], [5.23, 4.26, 6.33], [3.05, 8.78, 0.58], [10.12, 9.74, 8.79], [7.79, 4.6, 0.25], [6.48, 2.1, 9.98], [2.18, 9.54, 8.16], [1.78, 1.38, 4.21], [1.49, 7.05, 7.95], [7.92, 9.37, 2.51], [8.22, 6.84, 1.6], [2.92, 5.61, 0.6], [1.25, 9.71, 3.59], [3.37, 8.6, 5.61], [9.44, 2.56, 10.49], [6.07, 9.45, 6.19], [5.49, 1.51, 7.44], [4.53, 8.1, 9.06], [8.33, 0.16, 0.08], [1.57, 4.54, 3.01], [9.43, 6.08, 9.31], [6.25, 6.55, 9.96], [4.8, 0.52, 4.86], [9.42, 3.05, 4.08], [4.14, 5.19, 3.98], [0.78, 9.63, 6.25], [3.91, 0.39, 9.55], [0.71, 6.74, 1.07], [5.46, 0.66, 1.49], [4.27, 2.71, 3.26], [9.66, 0.23, 4.07], [6.09, 6.62, 7.17], [10.14, 7.84, 3.16], [1.23, 4.07, 10.15], [3.95, 9.22, 3.26], [0.4, 2.1, 2.02], [7.48, 5.99, 5.41], [0.6, 4.25, 7.8], [3.03, 3.07, 8.43], [2.6, 7.06, 2.95], [3.27, 2.46, 5.99], [8.11, 1.42, 2.2], [2.5, 5.05, 5.91]], "W": [[3.57, 3.96, 6.85], [7.18, 7.85, 5.98], [7.78, 3.3, 9.66], [5.45, 4.61, 2.87], [0.08, 5.94, 8.0], [8.35, 9.8, 8.99]]}}, "density": {"method": "The volume that VASP's r²SCAN+rVV10 gave after the learned potential's quench.", "known_error": "It was 4% from the measured density (root mean square) in 45 oxide glasses and dense films.", "g_per_cm3": 4.24}, "thermal_conductivity": {"method": "Calculated by the harmonic theory of Allen and Feldman, in r²SCAN+rVV10 without spin, by our plane-wave PAW DFT code. That relaxed the cell's atoms again at its volume, to 0.003 eV/Å, and found its force constants by perturbation theory, at 500 eV and Γ. They were interpolated to 4×4×4 wavevectors, with the long-ranged forces of the Born charges. A mode's diffusivity sums its couplings to the others by the heat flux, and we gave that sum's delta function a Gaussian's standard deviation of 1.4 meV, which is four spacings of the lower half of the modes. The modes have Bose–Einstein statistics, and the structure is frozen at every temperature. Anharmonicity, the long free paths of sound waves, any electrons' heat and a film's interfaces are left out.", "known_error": "It usually reads low, and it failed its check on films. For about 55 bulk oxide glasses at room temperature, it gave a median 0.8 of the measured value, and 0.65 to 1.1 for eight in ten. About a quarter of those were measured as diffusivities, which we multiplied by our own heat capacities. For 19 oxide and nitride films the median was 0.8 too, but that range was 0.5 to 1.6, and it predicted the changes between one laboratory's films no better than assuming none. In–Zn and In–Ga–Zn oxides read 0.45 to 0.75, and no oxide of Hf or Zr could be checked. Other temperatures are nearly unchecked, and the cold values can be much lower still, as Si₃N₄'s was at 100 K.", "at_300_k_w_per_m_k": 1.16, "along_x_y_and_z_at_300_k_w_per_m_k": [1.16, 1.2, 1.12], "by_temperature_w_per_m_k": {"100 K": 0.438, "150 K": 0.697, "200 K": 0.898, "250 K": 1.05, "300 K": 1.16, "400 K": 1.3, "500 K": 1.38, "600 K": 1.43}}, "dielectric_response": {"method": "Perturbation theory in r²SCAN+rVV10 by our DFT code, on a shifted 2×2×2 mesh, with the ions' part from the harmonic modes at Γ. One soft mode can dominate that part in a cell.", "known_error": "These weren't themselves checked against measurements. In 356 oxide cells both constants were a median 2% above those of a method in VASP, whose static constant erred by about 25% against measured oxides. That one was 1.6 to 1.8 times too high for five of nine films with much La or Zr, and only 0.4 to 0.6 of the four highest measured constants, those of Nb₂O₅, SrTa₂O₆, LaLuO₃ and a bismuth borate.", "electronic_dielectric_constant": 3.15, "static_dielectric_constant": 9.33, "mean_born_charges_e": {"Al": 2.94, "O": -1.88, "W": 5.02}}, "run_times": ["r²SCAN+rVV10 relaxation, perturbation theory with a field and Allen–Feldman sums in our DFT code (104 atoms): 370 s on 16 vCPUs (AMD EPYC)."]}